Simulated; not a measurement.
{"formula": "CuSbAsTe", "space_group": "R-3m", "property": "Mössbauer parameters", "of": {"nucleus": "121Sb"}, "method": {"name": "r²SCAN+rVV10", "program": "dft", "known_error": "In our tests its isomer shifts missed 16 measured ones by 0.5 mm/s on average, and its quadrupole couplings missed 83 measured ones of various elements, three of them Sb's, by 10% in the median."}, "notes": ["The parameters are for atoms at rest. Velocities are for the γ ray of 37.13 keV. The coupling is eQVzz, for the ground level's tabulated quadrupole moment Q of −543 mb (Stone, IAEA, INDC(NDS)-0833, 2021).", "The isomer shift is against InSb, from the density at the nucleus by a straight line that is fitted to the measured shifts of 16 sites. In our tests that line put InSb itself at +0.47 mm/s, and not at zero. How well it ranks similar crystals hasn't been tested.", "Spin–orbit coupling is left out, which can move the gradients at and beside Sb and Te. In our tests it moved some heavy elements' by next to nothing, and Bi's in Bi₂Se₃ by over half."], "values": {"sites": {"Sb": {"isomer_shift_mm_per_s": -3.06, "quadrupole_coupling_mm_per_s": 5.6, "Vzz_1e21_V_per_m2": -12.8, "asymmetry": 0, "Vzz_axis": "along c"}}}, "structure": {"cell": {"a": 3.923, "c": 46.64}, "sites": [["Cu", "6c", 0, 0, 0.1815], ["Sb", "6c", 0, 0, 0.3959], ["As", "6c", 0, 0, 0.3019], ["Te", "6c", 0, 0, 0.1262]], "relaxed_in": "r²SCAN+rVV10", "starting_structure": "a calculated one from the Alexandria database"}, "ground_state": {"method": "r²SCAN+rVV10", "program": "dft", "energy_above_hull_meV_per_atom": 29, "magnetic_order": "none"}, "notes_on_the_results": {"notes": ["By Löwdin's projections, Sb's valence shell holds 1.80 s and 2.92 p electrons, of which the p orbital along the axis of Vzz holds 1.08 electrons, and the two across it 0.92 each on average. These counts move charge from anions to cations, so they compare only between sites with like neighbours, and to about 0.03 electron. In our tests an imbalance of under 0.2 electron followed the gradient poorly. In a few test crystals an s electron was worth about −19 mm/s of shift, and a p electron +1."]}, "run_times": {"this_property": ["r²SCAN+rVV10 single point with electric field gradients, 2 runs (8 atoms): 13 s (1,024 k-points) and 23 s (2,312 k-points) on 16 vCPUs (AMD EPYC).", "r²SCAN+rVV10 single point (8 atoms, 578 k-points): 43 s on 4 vCPUs (AMD EPYC).", "Together these used 12 vCPU-minutes."]}}